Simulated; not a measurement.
{"formula": "Sr2Cu4ZnGa3", "space_group": "P-4m2", "property": "orbital make-up of the electronic states", "method": {"name": "r²SCAN, with Löwdin's projections of the states", "program": "our DFT code", "known_error": "In our tests on 61 crystals, our DFT code and VASP agreed within 0.05 eV on a centre and 1 point on a share nine times in ten, but another choice of orbitals often changes a share by 10 to 60% of itself, and typically moves a centre by 0.1 eV, or by 0.3 for an early metal's d and 0.7 for a metal's p."}, "notes": ["Our DFT code projects the states on free atoms' orbitals, made orthogonal by Löwdin's method, and our own script averages over energy, so counts and shares are approximate.", "A shell's centre is the mean energy of the middle 80% of its filled states, over all its element's atoms, and its marks are the means around their 10% and 90% points. Its count includes its share of the bonds, so a formally empty shell has one too.", "In our tests against measurement (in arXiv:1505.05245 and arXiv:2007.11150), r²SCAN put the d states of Zn and Cd 1.6 to 3.2 eV too high.", "Energies are from the Fermi level, and states are counted down to −12 eV, or −17 for Zn 3d, Ga 4s and Ga 4p. A shell may have gaps between its marks, so its centre is a mean and needn't be a level. Weight in a distant band can pull a mark far out, and the centre too.", "Densities of states are of both spins, and are converged to about 5%, except beside narrow peaks and in dips. Those at the Fermi level are averaged over about 0.1 eV, so beside a steep edge they take in its tail.", "The rest of the states lies in shells that aren't named, such as most elements' outer s, or in no orbital, as between the atoms. Most metals' empty p shells aren't projected on, so their neighbours' counts and shares take in part of that weight.", "The empty d shell of Sr is projected on for the shares, and not for the counts.", "The d shell of Sr is wide enough to take in part of the neighbours' states, so its weight at the Fermi level can be too high."], "values": {"filled_shells": {"Cu 3d": {"electrons_per_atom": 9.7, "centre_eV": -3.19, "lower_mark_eV": -3.8, "upper_mark_eV": -2.6}, "Zn 3d": {"electrons_per_atom": 10.0, "centre_eV": -7.45, "lower_mark_eV": -7.6, "upper_mark_eV": -7.2}, "Ga 4s": {"electrons_per_atom": 1.5, "centre_eV": -6.24, "lower_mark_eV": -8.2, "upper_mark_eV": -1.7}, "Ga 4p": {"electrons_per_atom": 2.9, "centre_eV": -2.3, "lower_mark_eV": -5.1, "upper_mark_eV": -0.3}}, "states_at_the_fermi_level_per_eV_per_atom": 0.48, "mean_states_per_eV_per_atom_in_ranges_from_the_fermi_level": {"−1.5 to 0 eV": 0.43, "−0.3 to 0 eV": 0.52, "0 to 0.3 eV": 0.47, "0 to 1.5 eV": 0.39}, "shares_at_the_fermi_level_percent": {"Ga 4p": 47, "Sr 4d": 25, "Cu 3d": 10, "Ga 4s": 3, "the rest": 15}, "states_at_the_fermi_level_per_eV_per_atom_of_its_element": {"Sr 4d": 0.61, "Cu 3d": 0.12, "Zn 3d": 0.01, "Ga 4s": 0.052, "Ga 4p": 0.74}}, "structure": {"cell": {"a": 4.359, "c": 9.869}, "sites": [["Sr", "2g", 0, 0.5, 0.2476], ["Cu", "1a", 0, 0, 0], ["Cu", "1b", 0.5, 0.5, 0], ["Cu", "2g", 0, 0.5, 0.6254], ["Zn", "1c", 0.5, 0.5, 0.5], ["Ga", "1d", 0, 0, 0.5], ["Ga", "2g", 0, 0.5, 0.8815]], "relaxed_in": "r²SCAN", "starting_structure": "a calculated one from the Alexandria database"}, "ground_state": {"method": "r²SCAN", "program": "our DFT code", "energy_above_hull_meV_per_atom": 53, "magnetic_order": "none"}, "notes_on_the_results": {"notes": ["Within 1.5 eV of the Fermi level the density of states, per eV and atom and averaged over about 0.1 eV, is highest (0.54) at −0.15 eV. Within 1.5 eV of the Fermi level it is lowest (0.30) at −1.45 eV."]}, "run_times": {"this_property": ["Our DFT code, r²SCAN single point with density of states, 2 runs (10 atoms, 256 k-points, 1,575-point k-mesh for the density of states): 30 to 32 s each on 16 vCPUs (AMD EPYC).", "Of these, the runs added for the analysis of the shells (methods run: r²SCAN) used 8.0 vCPU-minutes.", "Of these, the runs added for the analysis of the Fermi level (methods run: r²SCAN) used 8.5 vCPU-minutes.", "A calculation may also rest on runs that weren't added for it."]}}